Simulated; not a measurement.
{"subject": "A step of wet etching: the Si–Si bond of SiH₃–SiH₃, attacked in water by water, helped by ethylenediamine, with 3 further water molecules", "context": "The cluster is a free molecule that stands for one site of silicon, with no lattice to hold it. The etchant is met in amine etchants and strippers. Clusters and etchants are crossed systematically, so this needn't be a workable etch, and one step's rate isn't a film's etch rate.", "cluster_smiles": "[SiH3:1][SiH3:2]", "etchant_smiles": "[OH2:3].NCCN", "numbered_atoms": "1 is the centre, 2 leaves it, and 3 or an atom like it attacks. Protons on N, O, S and halogens are free to move, so the names are of the starting forms.", "total_charge": 0, "method": {"search": "A learned potential (OrbMol-v2), with a correction for the solvent that we fitted to DFT, searched at random for the complexes, intermediates and saddles, with protons passing directly or by way of the other molecules. It kept only paths on which the named etchant breaks the named bond, though a water may bind the centre too, and which leave the cluster's other bonds whole. So an attack by another of the molecules, on another bond or on a capping group may be faster. Most of that search ran on a quicker network that we taught to copy the potential, which then refined the lowest. All structures are closed shells, so no path by way of radicals, or of the solid's own electrons and holes, was searched.", "structures_and_vibrations": "B3LYP-D4 in PySCF, in a C-PCM continuum of water with SMD's radii (but at least 2 Å for metals), then converged the lowest candidates, followed each saddle downhill to both its ends by relaxations in short steps, and gave the vibrations, by differences of its forces. Its basis is def2-SVP on H to F, and def2-TZVP on heavier atoms without the main groups' f functions, with diffuse functions on N, chalcogens and halogens. Every structure, vibration and energy here is from DFT or beyond. ", "energies": "Final energies are single points by PySCF, in the def2-TZVPD basis with density fitting, in SMD's continuum of water at 25 °C, with SMD18's radii for Br and I and at least 2 Å for each metal. Elements past Kr have def2's scalar-relativistic core potentials, and there is no other relativity, no spin–orbit coupling and no counterpoise correction. The second continuum is C-PCM, with 1.2 times the van der Waals radii (1.32 Å for H, and at least 2.4 Å for metals) and no surface tensions. The values in a vacuum are on the same structures. There most ions with two or more negative charges don't bind their last electrons, which only the basis holds in. CCSD(T) is a composite estimate of its basis limit in a vacuum, with ωB97M-V's solvation energy added: Hartree–Fock in quadruple zeta, MP2's correlation extrapolated from triple and quadruple zeta (both by PySCF), and Psi4's DLPNO-CCSD(T) less its local MP2 in triple zeta, with its normal cut-offs, but for a tight one on pairs and looser ones on triples. The bases are jun-cc-pV(n+d)Z for H, B to F and Al to Cl, cc-pwCVnZ for the d block, and aug-cc-pwCVnZ less its highest diffuse shell for the heavier p block, with core potentials from Cu on. The d block's outer cores and the heavier p block's d shells are correlated, and other cores are frozen. On 14 small reactions of ours, the local approximation was 0.014 eV (0.6% of their mean size) from canonical CCSD(T) on average, and at most 0.04 eV (3%), and bound every complex a little too weakly.", "charges_and_bond_orders": "Charges, Wiberg's bond orders (both in intrinsic atomic orbitals) and frontier levels are ωB97M-V's in SMD. Atoms are numbered by their lines in that point's own structure, and angles are in degrees.", "free_energies": "A free energy adds to each method's energy the zero-point and thermal terms of a rigid rotor and harmonic oscillator, with Grimme's free-rotor entropy for soft modes, at 1 mol/L. Each state is the lowest arrangement that was found for it, with no symmetry number or entropy of conformers, so values are for one bond. Changes of conformer and of hydrogen bonds, the moves of protons away from an intermediate's centre or within the reactants' and products' complexes, and a metal's uptake of water are all taken to be fast.", "barriers_and_rates": "The barrier is the largest rise in free energy along the path, from the separate reactants, their complex, or any intermediate that is reached before that rise's top. B3LYP-D4, with estimated thermal terms, judges which minima off the path are so reached. But where such a minimum seemed deep enough to raise the barrier, and its way in lay within about 30 kJ/mol of that top, ωB97M-V at 25 °C settles it for all methods. Every method's barrier is along the path that is lowest by ωB97M-V, which needn't be its own lowest. Rates are Eyring's, with no tunnelling or recrossing. The continuum is that of pure water at 25 °C at every temperature, which is a rough stand-in for a hot or concentrated bath, and its own entropy is counted in the energy. Bringing molecules together costs a gas's entropy here, so a barrier from the separate reactants probably grows too fast with temperature, by roughly 15 kJ/mol in 100 K, and these rates give no reliable activation energy."}, "known_errors": "These calculations missed their check against measurements, in every method. On 31 measured rates of molecules in water, ωB97M-V's barriers are 13 kJ/mol (17%) off on average, which is over a hundredfold in rate. It orders 49 of 53 clearly different pairs of molecules' rates rightly, but its differences are about as far off as the measured ones are large. Against 19 etch rates of Si, Ge and their compounds, each taken as one site's barrier, it's 27 kJ/mol (30%) off, and orders only 16 of 21 clear pairs rightly, so it doesn't predict selectivities. Its 22 activation energies are 30 kJ/mol (51%) too low on average. No molecule tested an oxidation, fluoride's attack on Si, or any bond of Si or Ge but Si–O, and nothing tested HfO₂, ZrO₂, a low-k film or any III–V compound but AlN. For Si–Si and Si–H bonds, ωB97M-V's barriers are 4 kJ/mol (5%) off on average against five etch rates of silicon, in baths with no oxidant. Water's own path also runs in such a bath, so a barrier above water's doesn't mean that this etchant slows the step. In our own tests, three new searches in place of the one, with an earlier and less thorough way of following them up, moved 102 barriers by 4 kJ/mol (6%) on average, 13 of them by over 10, and by at most 26. Converging and vibrating the structures again in a triple-zeta basis on every atom moved 21 smaller cases' barriers by 1.2 kJ/mol (1.4%) on average, and by at most 4. The forces leave out the grid's response. Adding it, on a finer grid, moved 34 structures' free energies by 0.3 kJ/mol on average (0.4% of a typical barrier), and by at most 3.", "separate_reactants": {"about": "The zero of every level is the cluster alone at 1 mol/L, and the etchant together with its waters at 1 mol/L, each in the continuum.", "cluster": {"centre": "Si1", "centre's_charge": 0.39, "centre's_neighbours": [{"atoms": "Si1–Si2", "group": "SiH₃, which leaves", "length_ang": 2.348, "bond_order": 1.01, "charge": 0.39}, {"atoms": "Si1–H3", "group": "H", "length_ang": 1.487, "bond_order": 0.96, "charge": -0.13, "angle_from_the_leaving_atom": 110}, {"atoms": "Si1–H4", "group": "H", "length_ang": 1.487, "bond_order": 0.96, "charge": -0.13, "angle_from_the_leaving_atom": 110}, {"atoms": "Si1–H5", "group": "H", "length_ang": 1.487, "bond_order": 0.96, "charge": -0.13, "angle_from_the_leaving_atom": 110}], "highest_filled_eV": -10.248, "lowest_empty_eV": 1.155}, "etchant_with_its_waters": {"molecules": "C₂H₈N₂ + 4 H₂O", "highest_filled_eV": -9.673}}, "mechanism": "associative: the centre takes a new group, and the bond breaks afterwards", "lowest_path_found": [{"point": "the reactants' complex", "molecules": "C₂H₈N₂ + Si₂H₆ + 4 H₂O", "free_energy_at_25_C_kJ_per_mol": {"ωB97M-V": 30.7, "PBE0-D3(BJ)": 31.8, "r²SCAN-D4": 30.9, "LC-ωPBE-D3(BJ)": 31.8, "ωB97M-V in C-PCM": 30.4}, "energy_without_thermal_terms_by_ωB97M-V_kJ_per_mol": -16.8, "centre": "Si1", "centre's_charge": 0.38, "centre's_neighbours": [{"atoms": "Si1–Si2", "group": "SiH₃, which leaves", "length_ang": 2.348, "bond_order": 1.01, "charge": 0.39}, {"atoms": "Si1–H11", "group": "H", "length_ang": 1.483, "bond_order": 0.96, "charge": -0.13, "angle_from_the_leaving_atom": 111}, {"atoms": "Si1–H12", "group": "H", "length_ang": 1.485, "bond_order": 0.96, "charge": -0.13, "angle_from_the_leaving_atom": 111}, {"atoms": "Si1–H13", "group": "H", "length_ang": 1.488, "bond_order": 0.96, "charge": -0.13, "angle_from_the_leaving_atom": 109}]}, {"point": "saddle 1", "what": "Between the two ends of its descents, Si1–O8 forms and H19 moves from O8 to N4.", "unstable_mode_per_cm": "122i", "that_mode_mostly_changes": ["Si1–O8"], "free_energy_at_25_C_kJ_per_mol": {"ωB97M-V": 70.3, "PBE0-D3(BJ)": 66.5, "r²SCAN-D4": 65.6, "LC-ωPBE-D3(BJ)": 68.9, "ωB97M-V in C-PCM": 73.7}, "energy_without_thermal_terms_by_ωB97M-V_kJ_per_mol": 14.7, "centre": "Si1", "centre's_charge": 0.46, "centre's_neighbours": [{"atoms": "Si1–Si2", "group": "SiH₃, which leaves", "length_ang": 2.344, "bond_order": 0.99, "charge": 0.36}, {"atoms": "Si1–O8", "group": "OH", "length_ang": 2.259, "bond_order": 0.19, "charge": -0.89, "hydrogen_bonds_accepted": 2, "angle_from_the_leaving_atom": 81}, {"atoms": "Si1–H11", "group": "H", "length_ang": 1.486, "bond_order": 0.93, "charge": -0.17, "angle_from_the_leaving_atom": 119}, {"atoms": "Si1–H12", "group": "H", "length_ang": 1.486, "bond_order": 0.94, "charge": -0.15, "angle_from_the_leaving_atom": 117}, {"atoms": "Si1–H13", "group": "H", "length_ang": 1.533, "bond_order": 0.84, "charge": -0.24, "angle_from_the_leaving_atom": 101}], "other_changing_bonds": [{"atoms": "N4–H19", "length_ang": 1.115, "bond_order": 0.63}, {"atoms": "O8–H19", "length_ang": 1.482, "bond_order": 0.23}]}, {"point": "intermediate 1", "what": "an adduct", "molecules": "C₂H₉N₂⁺ + Si₂H₇O⁻ + 3 H₂O", "free_energy_at_25_C_kJ_per_mol": {"ωB97M-V": 66.6, "PBE0-D3(BJ)": 61.5, "r²SCAN-D4": 61.8, "LC-ωPBE-D3(BJ)": 67.5, "ωB97M-V in C-PCM": 66.5}, "energy_without_thermal_terms_by_ωB97M-V_kJ_per_mol": 5.5, "centre": "Si1", "centre's_charge": 0.56, "centre's_neighbours": [{"atoms": "Si1–Si2", "group": "SiH₃, which leaves", "length_ang": 2.355, "bond_order": 0.96, "charge": 0.3}, {"atoms": "Si1–O8", "group": "OH", "length_ang": 1.904, "bond_order": 0.36, "charge": -0.89, "hydrogen_bonds_accepted": 2, "angle_from_the_leaving_atom": 95}, {"atoms": "Si1–H11", "group": "H", "length_ang": 1.5, "bond_order": 0.88, "charge": -0.2, "angle_from_the_leaving_atom": 121}, {"atoms": "Si1–H12", "group": "H", "length_ang": 1.5, "bond_order": 0.9, "charge": -0.19, "angle_from_the_leaving_atom": 118}, {"atoms": "Si1–H13", "group": "H", "length_ang": 1.581, "bond_order": 0.76, "charge": -0.29, "angle_from_the_leaving_atom": 87}]}, {"point": "saddle 2", "what": "Between the two ends of its descents, Si1–Si2 breaks.", "unstable_mode_per_cm": "105i", "that_mode_mostly_changes": ["Si1–Si2"], "free_energy_at_25_C_kJ_per_mol": {"ωB97M-V": 66.9, "PBE0-D3(BJ)": 66.3, "r²SCAN-D4": 68.9, "LC-ωPBE-D3(BJ)": 76.4, "ωB97M-V in C-PCM": 68.7}, "energy_without_thermal_terms_by_ωB97M-V_kJ_per_mol": 15.1, "centre": "Si1", "centre's_charge": 0.77, "centre's_neighbours": [{"atoms": "Si1–Si2", "group": "SiH₃, which leaves", "length_ang": 2.739, "bond_order": 0.6, "charge": -0.02}, {"atoms": "Si1–O8", "group": "OH", "length_ang": 1.779, "bond_order": 0.49, "charge": -0.92, "hydrogen_bonds_accepted": 1, "angle_from_the_leaving_atom": 175}, {"atoms": "Si1–H11", "group": "H", "length_ang": 1.486, "bond_order": 0.9, "charge": -0.18, "angle_from_the_leaving_atom": 86}, {"atoms": "Si1–H12", "group": "H", "length_ang": 1.49, "bond_order": 0.88, "charge": -0.2, "angle_from_the_leaving_atom": 79}, {"atoms": "Si1–H13", "group": "H", "length_ang": 1.479, "bond_order": 0.89, "charge": -0.2, "angle_from_the_leaving_atom": 88}]}, {"point": "intermediate 2", "what": "an intermediate with the bond broken and a new group on the centre", "molecules": "C₂H₉N₂⁺ + SiH₄O + SiH₃⁻ + 3 H₂O", "free_energy_at_25_C_kJ_per_mol": {"ωB97M-V": 49.6, "PBE0-D3(BJ)": 51.6, "r²SCAN-D4": 48.2, "LC-ωPBE-D3(BJ)": 64.8, "ωB97M-V in C-PCM": 51.4}, "energy_without_thermal_terms_by_ωB97M-V_kJ_per_mol": 1.9, "centre": "Si1", "centre's_charge": 1.03, "centre's_neighbours": [{"atoms": "Si1–Si2", "group": "SiH₃, which leaves", "length_ang": 7.816, "bond_order": 0, "charge": -0.29}, {"atoms": "Si1–O8", "group": "OH", "length_ang": 1.646, "bond_order": 0.77, "charge": -0.92, "hydrogen_bonds_accepted": 2, "angle_from_the_leaving_atom": 3}, {"atoms": "Si1–H11", "group": "H", "length_ang": 1.487, "bond_order": 0.9, "charge": -0.19, "angle_from_the_leaving_atom": 108}, {"atoms": "Si1–H12", "group": "H", "length_ang": 1.483, "bond_order": 0.93, "charge": -0.18, "angle_from_the_leaving_atom": 110}, {"atoms": "Si1–H13", "group": "H", "length_ang": 1.487, "bond_order": 0.91, "charge": -0.19, "angle_from_the_leaving_atom": 112}]}, {"point": "saddle 3", "what": "Between the two ends of its descents, H25 moves from O8 to N7.", "unstable_mode_per_cm": "511i", "that_mode_mostly_changes": ["N7–H25", "O8–H25"], "free_energy_at_25_C_kJ_per_mol": {"ωB97M-V": 49.6, "PBE0-D3(BJ)": 45.4, "r²SCAN-D4": 39.2, "LC-ωPBE-D3(BJ)": 62.3, "ωB97M-V in C-PCM": 51.1}, "energy_without_thermal_terms_by_ωB97M-V_kJ_per_mol": 6.6, "note": "By ωB97M-V, with the thermal terms, it lies under a neighbouring minimum, and so is no barrier from that side.", "centre": "Si1", "centre's_charge": 1.02, "centre's_neighbours": [{"atoms": "Si1–Si2", "group": "SiH₃, which leaves", "length_ang": 6.026, "bond_order": 0, "charge": -0.31}, {"atoms": "Si1–O8", "group": "OH", "length_ang": 1.64, "bond_order": 0.8, "charge": -0.95, "hydrogen_bonds_accepted": 2, "angle_from_the_leaving_atom": 47}, {"atoms": "Si1–H11", "group": "H", "length_ang": 1.489, "bond_order": 0.91, "charge": -0.19, "angle_from_the_leaving_atom": 153}, {"atoms": "Si1–H12", "group": "H", "length_ang": 1.488, "bond_order": 0.9, "charge": -0.19, "angle_from_the_leaving_atom": 75}, {"atoms": "Si1–H13", "group": "H", "length_ang": 1.487, "bond_order": 0.91, "charge": -0.19, "angle_from_the_leaving_atom": 95}], "other_changing_bonds": [{"atoms": "N7–H25", "length_ang": 1.365, "bond_order": 0.36}, {"atoms": "O8–H25", "length_ang": 1.151, "bond_order": 0.48}], "other_imaginary_modes_counted_as_real_per_cm": ["55i", "16i"]}, {"point": "intermediate 3", "what": "an intermediate with the bond broken and a new group on the centre", "molecules": "C₂H₁₀N₂²⁺ + SiH₃O⁻ + SiH₃⁻ + 3 H₂O", "free_energy_at_25_C_kJ_per_mol": {"ωB97M-V": 51.2, "PBE0-D3(BJ)": 50.5, "r²SCAN-D4": 46.2, "LC-ωPBE-D3(BJ)": 66.0, "ωB97M-V in C-PCM": 52.2}, "energy_without_thermal_terms_by_ωB97M-V_kJ_per_mol": -7.0, "centre": "Si1", "centre's_charge": 1.02, "centre's_neighbours": [{"atoms": "Si1–Si2", "group": "SiH₃, which leaves", "length_ang": 7.741, "bond_order": 0, "charge": -0.29}, {"atoms": "Si1–O8", "group": "O", "length_ang": 1.613, "bond_order": 0.89, "charge": -1.05, "hydrogen_bonds_accepted": 3, "angle_from_the_leaving_atom": 6}, {"atoms": "Si1–H11", "group": "H", "length_ang": 1.496, "bond_order": 0.89, "charge": -0.21, "angle_from_the_leaving_atom": 106}, {"atoms": "Si1–H12", "group": "H", "length_ang": 1.496, "bond_order": 0.89, "charge": -0.21, "angle_from_the_leaving_atom": 115}, {"atoms": "Si1–H13", "group": "H", "length_ang": 1.497, "bond_order": 0.88, "charge": -0.22, "angle_from_the_leaving_atom": 116}], "imaginary_modes_counted_as_real_per_cm": ["47i"]}, {"point": "saddle 4", "what": "Between the two ends of its descents, H27 moves from N7 to O9 and H32 moves from O9 to Si2.", "unstable_mode_per_cm": "1357i", "that_mode_mostly_changes": ["O9–H32", "Si2–H32"], "free_energy_at_25_C_kJ_per_mol": {"ωB97M-V": 68.8, "PBE0-D3(BJ)": 62.4, "r²SCAN-D4": 48.9, "LC-ωPBE-D3(BJ)": 76.7, "ωB97M-V in C-PCM": 68.5}, "energy_without_thermal_terms_by_ωB97M-V_kJ_per_mol": 23.3, "centre": "Si1", "centre's_charge": 1.02, "centre's_neighbours": [{"atoms": "Si1–Si2", "group": "SiH₃, which leaves", "length_ang": 7.684, "bond_order": 0, "charge": 0.05}, {"atoms": "Si1–O8", "group": "O", "length_ang": 1.611, "bond_order": 0.9, "charge": -1.06, "hydrogen_bonds_accepted": 3, "angle_from_the_leaving_atom": 7}, {"atoms": "Si1–H11", "group": "H", "length_ang": 1.497, "bond_order": 0.88, "charge": -0.22, "angle_from_the_leaving_atom": 112}, {"atoms": "Si1–H12", "group": "H", "length_ang": 1.496, "bond_order": 0.88, "charge": -0.21, "angle_from_the_leaving_atom": 107}, {"atoms": "Si1–H13", "group": "H", "length_ang": 1.497, "bond_order": 0.88, "charge": -0.22, "angle_from_the_leaving_atom": 119}], "other_changing_bonds": [{"atoms": "Si2–H32", "length_ang": 1.8, "bond_order": 0.61}, {"atoms": "O9–H32", "length_ang": 1.298, "bond_order": 0.35}]}, {"point": "the products' complex", "molecules": "C₂H₉N₂⁺ + SiH₃O⁻ + SiH₄ + 3 H₂O", "free_energy_at_25_C_kJ_per_mol": {"ωB97M-V": -58.6, "PBE0-D3(BJ)": -43.6, "r²SCAN-D4": -55.3, "LC-ωPBE-D3(BJ)": -51.2, "ωB97M-V in C-PCM": -55.5}, "energy_without_thermal_terms_by_ωB97M-V_kJ_per_mol": -101.8, "centre": "Si1", "centre's_charge": 0.99, "centre's_neighbours": [{"atoms": "Si1–Si2", "group": "SiH₄, which leaves", "length_ang": 4.099, "bond_order": 0, "charge": 0.57}, {"atoms": "Si1–O10", "group": "O", "length_ang": 1.614, "bond_order": 0.89, "charge": -1.04, "hydrogen_bonds_accepted": 3}, {"atoms": "Si1–H11", "group": "H", "length_ang": 1.495, "bond_order": 0.89, "charge": -0.21}, {"atoms": "Si1–H12", "group": "H", "length_ang": 1.495, "bond_order": 0.88, "charge": -0.21}, {"atoms": "Si1–H13", "group": "H", "length_ang": 1.497, "bond_order": 0.89, "charge": -0.21}], "imaginary_modes_counted_as_real_per_cm": ["26i"]}], "barrier": {"at_25_C_kJ_per_mol": {"ωB97M-V": 70.3, "PBE0-D3(BJ)": 66.5, "r²SCAN-D4": 68.9, "LC-ωPBE-D3(BJ)": 76.7, "ωB97M-V in C-PCM": 73.7}, "range_over_the_methods_kJ_per_mol": 10.2, "that_range_as_percent_of_ωB97M-V's_barrier": 15, "by_ωB97M-V_it_runs": "from the separate reactants to saddle 1", "its_parts_by_ωB97M-V_kJ_per_mol": {"energy_in_a_vacuum": 43.5, "the_continuum": -28.7, "zero_point_energy": 7.3, "thermal_enthalpy": -1.2, "minus_T_times_entropy": 49.5}, "the_same_rise_by_the_structures'_B3LYP-D4_kJ_per_mol": 75.2}, "rates": [{"celsius": 25, "barrier_by_ωB97M-V_kJ_per_mol": 70.3, "log10_of_the_rate_per_second_with_1_mol_per_L_of_etchant": {"ωB97M-V": 0.5, "PBE0-D3(BJ)": 1.2, "r²SCAN-D4": 0.7, "LC-ωPBE-D3(BJ)": -0.6, "ωB97M-V in C-PCM": -0.1}, "log10_of_the_dilute_rate_constant_from_the_separate_reactants_by_ωB97M-V_L_per_mol_s": 0.5}, {"celsius": 80, "barrier_by_ωB97M-V_kJ_per_mol": 80.0, "log10_of_the_rate_per_second_with_1_mol_per_L_of_etchant": {"ωB97M-V": 1.0, "PBE0-D3(BJ)": 1.6, "r²SCAN-D4": 1.4, "LC-ωPBE-D3(BJ)": 0.1, "ωB97M-V in C-PCM": 0.5}}], "net_reaction": {"about": "That bond's reaction with the neutral reagent, between separate molecules in the continuum with no explicit water, each at 1 mol/L but for water, which is pure. Against eight measured equilibria, ωB97M-V's net reactions are 28 kJ/mol (109%) too favourable for the four in which HF replaces a borate's OH, and 6 (47%) off on average for the rest.", "smiles": "O + [SiH3][SiH3] >> O[SiH3] + [SiH4]", "free_energy_at_25_C_kJ_per_mol": {"ωB97M-V": -83.8, "PBE0-D3(BJ)": -62.8, "r²SCAN-D4": -75.6, "LC-ωPBE-D3(BJ)": -70.0, "CCSD(T)": -78.4, "ωB97M-V in C-PCM": -87.9}, "energy_without_thermal_terms_by_ωB97M-V_kJ_per_mol": -70.2}, "other_saddles_or_held_points": {"about": "These are the structures' own B3LYP-D4 energies, with no thermal terms, above the reactants' complex. None is on the paths above.", "list": [{"between": ["intermediate 3", "intermediate 1"], "is_a_saddle": true, "energy_kJ_per_mol": 66.0, "changing_bonds_ang": ["Si–Si 2.94"]}]}, "starts_in_the_search": 9079, "series": ["Si–SiH₃, with H or SiH₃ on the centre, in which what changes is the number of SiH₃ groups on the centre", "Si–SiH₃, with H or OH on the centre, in which what changes is the number of OH groups on the centre", "Si–SiH₃, with H or F on the centre, in which what changes is the number of F groups on the centre", "MH₃–M′H₃, in which what changes is the elements M and M′", "Si–SiH₃, with H or NH₂ on the centre, in which what changes is the number of NH₂ groups on the centre", "SiH₃–SiH₃ with each etchant"], "structures_ang": {"the separate cluster": ["Si 0.959 0.636 -0.232", "Si -0.959 -0.636 0.233", "H 0.786 1.385 -1.506", "H 1.211 1.614 0.860", "H 2.148 -0.247 -0.360", "H -1.225 -1.594 -0.873", "H -0.777 -1.407 1.492", "H -2.143 0.249 0.387"], "the reactants' complex": ["Si 2.646 -0.415 -1.748", "Si 3.971 1.199 -0.675", "O 0.817 0.075 1.321", "N -2.852 -0.665 -0.057", "C -1.793 -0.828 -1.067", "C -1.009 -2.120 -0.874", "N -0.337 -2.191 0.433", "O 0.374 2.486 0.006", "O -2.095 2.972 1.322", "O -1.838 0.423 2.258", "H 1.268 0.084 -1.974", "H 2.586 -1.667 -0.950", "H 3.247 -0.738 -3.071", "H 5.397 0.774 -0.694", "H 3.866 2.504 -1.381", "H 3.562 1.391 0.740", "H 1.672 -0.123 1.728", "H 0.468 -0.802 0.938", "H -3.460 -1.489 -0.047", "H -3.454 0.120 -0.314", "H -1.112 0.035 -0.991", "H -2.199 -0.834 -2.095", "H -1.687 -2.980 -1.030", "H -0.239 -2.173 -1.659", "H 0.289 -2.999 0.456", "H -1.023 -2.349 1.174", "H 0.581 1.621 0.427", "H -0.471 2.752 0.427", "H -2.030 3.596 2.060", "H -2.052 2.071 1.740", "H -2.223 -0.057 1.461", "H -0.870 0.329 2.138"], "saddle 1": ["Si -0.953 -1.427 -2.025", "Si 1.264 -2.068 -2.438", "O -1.813 2.160 0.330", "N 0.797 0.125 1.522", "C 2.010 0.757 0.943", "C 1.712 1.579 -0.301", "N 0.855 2.736 -0.007", "O -0.293 -1.759 0.109", "O -2.368 0.761 2.676", "O -2.470 -1.788 1.560", "H -1.221 -0.093 -1.430", "H -1.918 -2.508 -1.696", "H -1.429 -1.131 -3.452", "H 1.581 -2.208 -3.890", "H 2.237 -1.090 -1.880", "H 1.567 -3.385 -1.807", "H -0.831 2.373 0.247", "H -1.962 1.473 -0.339", "H 0.364 -0.674 0.877", "H 1.019 -0.316 2.421", "H 2.711 -0.051 0.692", "H 2.476 1.387 1.716", "H 2.686 1.874 -0.729", "H 1.206 0.953 -1.051", "H 0.768 3.316 -0.845", "H 1.294 3.332 0.700", "H 0.136 -2.614 0.263", "H -1.646 -1.803 0.969", "H -2.183 1.311 1.881", "H 0.061 0.814 1.714", "H -3.220 -1.882 0.955", "H -2.434 -0.153 2.313"], "intermediate 1": ["Si -0.979 -1.615 -1.854", "Si 1.243 -1.620 -2.634", "O -1.769 2.094 -0.086", "N 0.693 -0.039 1.613", "C 1.950 0.628 1.180", "C 1.803 1.445 -0.091", "N 0.917 2.604 0.075", "O -0.506 -1.845 -0.024", "O -1.927 1.050 2.454", "O -2.486 -1.594 1.769", "H -1.640 -0.348 -1.398", "H -1.718 -2.919 -1.815", "H -1.417 -1.355 -3.351", "H 1.411 -2.682 -3.673", "H 1.548 -0.331 -3.328", "H 2.345 -1.825 -1.645", "H -0.779 2.269 0.001", "H -1.822 1.280 -0.618", "H 0.289 -0.703 0.882", "H 0.869 -0.608 2.448", "H 2.694 -0.163 1.017", "H 2.298 1.260 2.011", "H 2.824 1.739 -0.392", "H 1.401 0.813 -0.899", "H 0.990 3.207 -0.747", "H 1.224 3.175 0.868", "H -0.071 -2.696 0.138", "H -1.788 -1.728 1.065", "H -1.989 1.489 1.572", "H -0.067 0.616 1.878", "H -3.333 -1.722 1.316", "H -2.207 0.123 2.271"], "saddle 2": ["Si 2.300 -0.569 -0.519", "Si 1.829 2.012 -1.305", "O 1.660 1.844 2.272", "N -1.587 -1.371 0.576", "C -1.737 -0.841 -0.809", "C -2.654 0.371 -0.886", "N -2.060 1.560 -0.258", "O 2.501 -2.288 -0.108", "O 0.196 -3.527 0.443", "O -1.015 0.907 2.204", "H 3.704 -0.139 -0.291", "H 1.874 -0.763 -1.934", "H 1.289 -0.384 0.545", "H 0.460 2.199 -1.940", "H 1.931 3.327 -0.541", "H 2.719 2.334 -2.491", "H 1.884 1.818 1.322", "H 1.733 2.781 2.509", "H -2.488 -1.698 0.943", "H -0.923 -2.186 0.590", "H -2.137 -1.655 -1.427", "H -0.731 -0.596 -1.176", "H -3.606 0.144 -0.379", "H -2.888 0.532 -1.954", "H -1.277 1.897 -0.826", "H -2.744 2.319 -0.235", "H 3.090 -2.786 -0.696", "H -1.233 -0.644 1.239", "H 1.086 -3.117 0.250", "H 0.308 -3.999 1.282", "H -0.091 1.236 2.247", "H -1.392 1.282 1.354"], "intermediate 2": ["Si 3.221 -1.447 -1.924", "Si -3.183 0.573 2.077", "O 0.709 -1.993 1.229", "N -0.292 -0.011 -1.964", "C -0.843 0.972 -1.014", "C 0.175 2.026 -0.605", "N 1.237 1.479 0.290", "O 1.921 -0.951 -1.044", "O 0.075 0.367 2.593", "O -1.832 -2.431 0.176", "H 2.952 -2.738 -2.610", "H 4.361 -1.624 -0.992", "H 3.584 -0.439 -2.956", "H -3.687 1.760 1.258", "H -4.366 0.490 3.037", "H -3.679 -0.509 1.109", "H 1.012 -0.626 -1.501", "H 1.211 -1.660 0.452", "H -0.965 -0.767 -2.109", "H -0.145 0.425 -2.879", "H -1.197 0.433 -0.122", "H -1.713 1.500 -1.439", "H 0.669 2.464 -1.484", "H -0.329 2.830 -0.053", "H 1.937 2.197 0.509", "H 1.731 0.673 -0.145", "H 0.833 1.137 1.195", "H -0.935 -2.274 0.556", "H 0.313 0.601 3.504", "H 0.544 -1.197 1.781", "H -2.381 -1.714 0.539", "H -0.935 0.455 2.538"], "saddle 3": ["Si 2.588 -1.059 -2.097", "Si 1.944 1.840 3.147", "O -1.249 -1.434 2.106", "N -1.772 0.783 0.444", "C -2.651 0.435 -0.706", "C -2.194 -0.785 -1.488", "N -0.980 -0.555 -2.299", "O 1.281 -0.636 -1.202", "O 0.796 1.816 -0.105", "O 1.372 -1.149 1.499", "H 2.180 -1.397 -3.488", "H 3.574 0.054 -2.154", "H 3.270 -2.242 -1.507", "H 1.955 1.070 4.465", "H 1.078 3.004 3.624", "H 3.296 2.527 3.320", "H -0.273 -1.421 1.913", "H -1.575 -2.257 1.712", "H -0.830 1.157 0.164", "H -1.620 -0.045 1.072", "H -2.722 1.319 -1.357", "H -3.650 0.231 -0.298", "H -2.003 -1.629 -0.808", "H -3.033 -1.071 -2.141", "H 0.231 -0.591 -1.671", "H -0.903 -1.297 -3.001", "H -1.065 0.319 -2.829", "H 1.338 -0.997 0.522", "H 1.114 0.990 -0.540", "H -2.211 1.516 1.013", "H 1.549 -0.249 1.874", "H 1.164 1.757 0.815"], "intermediate 3": ["Si 3.274 -1.341 -1.727", "Si -3.218 0.390 2.118", "O 0.600 -1.968 1.094", "N -0.431 -0.126 -1.735", "C -0.821 1.065 -0.929", "C 0.317 2.047 -0.715", "N 1.347 1.506 0.212", "O 1.996 -0.830 -0.886", "O 0.086 0.413 2.532", "O -1.780 -2.191 -0.282", "H 3.045 -2.675 -2.365", "H 4.498 -1.485 -0.879", "H 3.641 -0.405 -2.836", "H -3.887 1.538 1.364", "H -4.331 0.169 3.140", "H -3.669 -0.714 1.151", "H 0.555 -0.474 -1.488", "H 1.179 -1.609 0.366", "H -1.076 -0.913 -1.518", "H -0.458 0.070 -2.741", "H -1.197 0.701 0.037", "H -1.646 1.574 -1.442", "H 0.812 2.306 -1.662", "H -0.092 2.967 -0.276", "H 2.091 2.192 0.375", "H 1.781 0.613 -0.190", "H 0.929 1.250 1.134", "H -0.954 -2.164 0.267", "H 0.315 0.537 3.466", "H 0.451 -1.195 1.681", "H -2.436 -1.695 0.242", "H -0.924 0.448 2.495"], "saddle 4": ["Si 3.216 -1.321 -1.867", "Si -3.032 0.258 2.318", "O 0.508 -1.966 0.948", "N -0.427 0.029 -1.796", "C -0.814 1.143 -0.886", "C 0.329 2.091 -0.569", "N 1.342 1.456 0.313", "O 1.960 -0.805 -1.000", "O 0.063 0.287 2.415", "O -1.800 -2.149 -0.510", "H 2.900 -1.429 -3.327", "H 3.693 -2.674 -1.443", "H 4.400 -0.410 -1.765", "H -3.737 1.531 1.912", "H -3.798 -0.137 3.559", "H -3.595 -0.719 1.305", "H 0.553 -0.359 -1.565", "H 1.107 -1.610 0.237", "H -1.085 -0.762 -1.667", "H -0.433 0.322 -2.779", "H -1.199 0.691 0.037", "H -1.632 1.704 -1.356", "H 0.830 2.439 -1.485", "H -0.080 2.967 -0.047", "H 2.085 2.119 0.555", "H 1.778 0.614 -0.167", "H 0.898 1.097 1.212", "H -0.992 -2.128 0.069", "H 0.324 0.346 3.348", "H 0.367 -1.190 1.553", "H -2.493 -1.735 0.031", "H -1.235 0.299 2.417"], "the products' complex": ["Si -0.866 1.610 1.908", "Si -1.137 -2.408 2.674", "O 2.137 0.572 -2.494", "N 0.301 -0.968 -0.743", "C -1.015 -1.039 -1.436", "C -1.411 0.288 -2.067", "N -0.548 0.645 -3.202", "O 2.106 2.207 -0.221", "O 2.261 -0.459 2.549", "O 0.357 0.822 1.210", "H -1.049 1.237 3.344", "H -2.177 1.351 1.237", "H -0.670 3.093 1.882", "H -1.897 -3.589 3.152", "H -0.465 -1.756 3.822", "H -0.123 -2.848 1.685", "H 1.199 0.681 -2.825", "H 2.930 2.228 0.289", "H 0.562 -1.882 -0.360", "H 1.059 -0.669 -1.383", "H -1.762 -1.332 -0.686", "H -0.962 -1.833 -2.197", "H -1.345 1.089 -1.314", "H -2.474 0.205 -2.355", "H -0.705 -0.002 -3.979", "H -0.800 1.572 -3.550", "H 1.453 1.705 0.354", "H 2.201 1.187 -1.727", "H 3.083 -0.033 2.267", "H 1.540 0.039 2.067", "H 0.282 -0.258 0.069", "H -2.069 -1.452 2.029"]}, "run_times": ["search by a learned potential (OrbMol-v2) plus a model of solvation (32 atoms): 1,009 s on 32 vCPUs (Intel Xeon).", "convergence of saddles, with the descents to their ends, by B3LYP-D4 in C-PCM water, in PySCF, 5 runs (32 atoms): 567 to 942 s each on 8 vCPUs (AMD EPYC, Intel Xeon).", "relaxation of the lowest candidates by B3LYP-D4 in C-PCM water, in PySCF, 8 runs (24 to 32 atoms): 45 to 577 s each on 8 vCPUs (AMD EPYC, Intel Xeon).", "vibrations by B3LYP-D4 in C-PCM water, in PySCF, 9 runs (32 atoms): 460 to 738 s each on 32 vCPUs (AMD EPYC, Intel Xeon).", "search by a learned potential (OrbMol-v2) plus a model of solvation, 4 runs (3 to 8 atoms): 10 to 21 s each on 4 vCPUs (AMD EPYC).", "relaxation of the lowest candidates by B3LYP-D4 in C-PCM water, in PySCF, 4 runs (3 to 8 atoms): 15 to 17 s each on 4 vCPUs (AMD EPYC).", "vibrations by B3LYP-D4 in C-PCM water, in PySCF, 4 runs (3 to 8 atoms): 7 to 44 s each on 4 vCPUs (AMD EPYC).", "search by a learned potential (OrbMol-v2) plus a model of solvation (24 atoms): 1,442 s on 16 vCPUs (AMD EPYC).", "vibrations by B3LYP-D4 in C-PCM water, in PySCF (24 atoms): 399 s on 16 vCPUs (AMD EPYC).", "def2-TZVPD single points in PySCF, in four functionals in SMD water, and in ωB97M-V also in C-PCM and a vacuum, 14 runs (3 to 32 atoms): 18 to 1,441 s each on 4 vCPUs (AMD EPYC, Intel Xeon)."]}